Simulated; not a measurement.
{"formula": "ScHf4In", "space_group": "Cmmm", "property": "plasma frequency and Fermi velocity", "method": {"name": "r²SCAN", "program": "The DFT code and BoltzTraP2 26.3.1", "known_error": "In our tests on 28 metals, its plasma frequencies missed the measured ones by 13% in the median and were mostly too high, most of all in the magnets Fe and FeSn, at 1.7 and 2.6 times the measured."}, "notes": ["BoltzTraP2 interpolated the bands from 660 irreducible k-points. The sums over the Fermi surface are at 300 K, without spin–orbit coupling. The plasma frequency is Drude's, unscreened. All electrons are taken to have one mean free path λ, which isn't calculated. Correlations that make electrons heavier are left out.", "These are the figures of the magnetic order that is given, and can change much with that order."], "caution": "The crystal's structure or ground state is in some doubt; see the notes after the results.", "structure": {"cell": {"a": 4.409, "b": 14.132, "c": 4.326}, "sites": [["Sc", "2a", 0, 0, 0], ["Hf", "4i", 0, 0.3279, 0], ["Hf", "4j", 0, 0.1757, 0.5], ["In", "2c", 0.5, 0, 0.5]], "relaxed_in": "r²SCAN", "starting_structure": "a calculated one from the Alexandria database"}, "values": {"plasma_frequency_eV": 2.76, "rms_fermi_velocity_1e5_m_per_s": 2.84, "resistivity_times_mean_free_path_1e-16_ohm_m2": 19.7, "lowest_plasma_frequency_eV": 2.28, "highest_plasma_frequency_eV": 3.27, "resistivity_times_mean_free_path_along_best_axis_1e-16_ohm_m2": 14.3, "resistivity_times_mean_free_path_along_worst_axis_1e-16_ohm_m2": 28.0, "spin_polarisation_of_current_percent": 11}, "ground_state": {"method": "r²SCAN", "program": "dft", "energy_above_hull_meV_per_atom": 35, "magnetic_order": "ferromagnetic", "kind_of_order_is_decided_in_this_method": false}, "notes_on_the_results": {"notes": ["The plasma frequency is 3.27 eV along a, 2.63 along c and 2.28 along b, with a root mean square of 2.76.", "The resistivity times λ is 14.3 × 10⁻¹⁶ Ω m² along a, 21.6 along c and 28.0 along b, with a harmonic mean of 19.7.", "The mean plasma frequency is 2.05 eV for the majority spin and 1.84 eV for the minority spin, which add in squares. In these sums the two spins have 0.52 and 0.29 states per eV and atom, with root-mean-square velocities of 2.65 and 3.14 × 10⁵ m/s. With one relaxation time, the current's spin polarisation is 11%, in favour of the majority spin.", "The remaining notes are on the crystal's structure and ground state.", "The magnetic order is undecided, since the lowest states are too close to rank with confidence. DFT often gives a metal weak moments that the real one lacks, so this one's may not be real."]}, "run_times": {"this_property": ["r²SCAN single point with band energies, 5 runs (6 atoms, 672 k-points, spin-polarised): from 22 s to 41 s (both of those: bands at 320 k-points) on 16 vCPUs (AMD EPYC), summing to 2.8 min.", "BoltzTraP2, band interpolation and Boltzmann transport, 3 runs (6 atoms, 11 bands): from 10 s (110 irreducible k-points) to 12 s (660 irreducible k-points) on 4 vCPUs (AMD EPYC), summing to 33 s.", "Together these used 47 vCPU-minutes."]}}